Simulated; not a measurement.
{"formula": "BaSi2O5", "space_group": "Pnma", "property": "point defect", "of": {"defect": "Cl on O's site", "site": ["O", "8d", 0.0865, 0.0374, 0.7618]}, "method": {"name": "DD-RSH-CAM supercell at one k-point, with the atoms held where r²SCAN left them after a search in PBEsol, and corrected for its size", "program": "VASP 6.6.1, with our DFT code for the band gap and the permittivities, and pydefect 0.10.1 for the correction", "known_error": "Seventeen donors' levels were 0.19 eV from measured ones on average, but the six deeper than 0.1 eV were 0.4 off and the worst 1.7."}, "notes": ["In our tests on nine oxides of Zn, Cd or main-group metals, DD-RSH-CAM's gap was always wider than the measured one, by 0.7 eV on average. So this gap may be too wide, and levels may lie nearer one edge or both than is given.", "The remaining notes are on the crystal's structure and ground state.", "The gap in r²SCAN is typically 20 to 30% too narrow, by our tests."], "caution": "Some of these results are doubtful; see the notes after them.", "structure": {"cell": {"a": 13.56, "b": 7.699, "c": 4.632}, "sites": [["Ba", "4c", 0.0437, 0.25, 0.2155], ["Si", "8d", 0.1834, 0.5481, 0.6378], ["O", "4c", 0.3383, 0.25, 0.0446], ["O", "8d", 0.0865, 0.0374, 0.7618], ["O", "8d", 0.219, 0.0541, 0.3458]], "relaxed_in": "r²SCAN", "starting_structure": "a measured one from the Crystallography Open Database"}, "values": {"host_band_gap_eV": 9.14, "stable_charges": [1, -1], "transition_levels": [{"charges": "+1/-1", "above_valence_band_eV": 6.62, "below_conduction_band_eV": 2.52}]}, "ground_state": {"method": "r²SCAN", "program": "our DFT code", "energy_above_hull_meV_per_atom": 0, "magnetic_order": "none"}, "notes_on_the_results": {"notes": ["Charges from +1 to −1 were calculated, in a supercell of 128 atoms whose images lie 12.0 Å apart. There, at one mean-value k-point, away from Γ, VASP relaxed eleven defect structures with PBEsol, and then, with r²SCAN, the best at each charge that the defect held. A relaxation stops, often at its first step in the second functional, once it is predicted to gain under 4 meV more in the first or 8 meV in the second, and that gain is counted. One that runs out of steps may have up to 50 meV left. The size correction (after Kumagai and Oba) uses a static permittivity of 6.4 to 8.4 by axis. Of three sites it is on the one that is lowest at a charge of +1, by 1.63 and 2.12 eV in PBEsol. Its other charges were started only there, and on another site its levels may differ.", "VASP then ran DD-RSH-CAM on three of the defect's structures and on the perfect cell, with the atoms held. Those are the states that were stable in r²SCAN or might become so, and the hybrid hasn't tested any other charge. The valence-band top is the perfect cell's highest level, moved by r²SCAN's step from its k-point to the true top, and the gap of 9.1 eV is DD-RSH-CAM's by our DFT code. DD-RSH-CAM's share of exact exchange falls from 100% at short range to 38% at long range, which is the inverse of the crystal's electronic permittivity, and is half way between at 0.3 Å.", "As the Fermi level rises through the gap, the defect's charge goes from +1 to −1. (+1/−1) lies 6.62 eV above the valence-band top and 2.52 eV below the conduction-band bottom. It takes more than one electron at once (negative U), and there the charge 0 lies 0.66 eV higher.", "Counting from the valence-band top, the study from r²SCAN's energies, in HSE06's gap of 6.6 eV, has (+1/−1) at 4.87 eV. That puts (+1/−1) 1.74 eV below HSE06's conduction-band bottom.", "At a charge of +1, it has 1 Si at 2.06 Å and 1 Ba at 3.01 Å, where O had 1 Si at 1.58 Å and 1 Ba at 2.73 Å. At a charge of −1, it has 5 O at 2.68 to 3.18 Å, 3 Ba at 2.83 to 3.22 Å and 2 Si at 2.91 to 3.22 Å, where O had 1 Si at 1.58 Å, 3 Ba at 2.73 to 3.07 Å and 1 O at 3.27 Å (of which 1 Si is now 3.75 Å away), and lies 2.3 Å off the site, and one O atom has moved 0.7 Å away from the defect's site.", "At a charge of −1, DD-RSH-CAM leaves a force of 0.9 eV/Å, net of any in the perfect cell, on an atom, so that state might gain up to some tenths of an eV by relaxing.", "At a charge of −1 it has moved so far that it is really an interstitial beside a vacancy. Only the nearest neighbours are listed, so longer bonds may be left out."]}, "run_times": {"this_property": ["Our DFT code, r²SCAN DFPT permittivity and Born charges with their ground state (32 atoms, 24 k-points, further k-points of its own for the field's response): 22 s on 16 vCPUs (AMD EPYC).", "Our DFT code, RPA@r²SCAN dielectric matrix at one q-point with its ground state (32 atoms, 2 k-points, 2,018 empty bands, 150 eV screening cutoff): 91 s on 16 vCPUs (AMD EPYC).", "Our DFT code, DD-RSH-CAM single point (32 atoms, 18 k-points): 2.4 min on 16 vCPUs (AMD EPYC).", "Our DFT code, DD-RSH-CAM's screened stand-in single point with band energies (32 atoms, 18 k-points, bands at 1 k-point): 3.1 min on 16 vCPUs (AMD EPYC).", "Our DFT code, r²SCAN single point (32 atoms, 24 k-points): 16 s on 4 vCPUs (AMD EPYC).", "Our DFT code, HSE06 single point with band energies (32 atoms, 18 k-points, bands at 1 k-point): 2.4 min on 16 vCPUs (AMD EPYC).", "Our DFT code, r²SCAN single point with band energies (32 atoms, 48 k-points, bands at 4 k-points): 11 s on 16 vCPUs (AMD EPYC).", "Our DFT code, r²SCAN DFPT Γ-point phonons, permittivity and Born charges with their ground state (32 atoms, 24 k-points, further k-points of its own for the field's response): 73 s on 16 vCPUs (AMD EPYC).", "pydefect, finite-size charge corrections, 12 runs: 2 to 5 s each on 4 vCPUs, summing to 38 s.", "Its runs, timed or not, include those on the perfect crystal, and the semilocal search for the defect's structures."]}}